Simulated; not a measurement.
{"formula": "Gd2InGe2", "space_group": "P4/mbm", "property": "Mössbauer parameters", "of": {"nucleus": "155Gd"}, "method": {"name": "r²SCAN", "program": "dft", "known_error": "In our tests its isomer shifts missed 17 measured ones by 0.02 mm/s on average, of a range of 0.7."}, "notes": ["The parameters are for atoms at rest. Velocities are for the γ ray of 86.5 keV. The coupling is eQVzz, for the ground level's tabulated quadrupole moment Q of +1270 mb (Stone, IAEA, INDC(NDS)-0833, 2021).", "The isomer shift is against a source in SmPd₃, from the density at the nucleus by a straight line that is fitted to the measured shifts of 17 sites. Thirteen of those sites are in closely related silicides, and none is in an oxide. In our tests on three metals, Vzz was 0.4 to 1.6 times the measured one.", "Spin–orbit coupling is left out, which can move the gradients at and beside Gd and In. In our tests it moved some heavy elements' by next to nothing, and Bi's in Bi₂Se₃ by over half.", "The gradients are those of the magnetic state, whose order, uneven filling of the orbitals or slight distortion can give a site a gradient or an asymmetry that the structure's symmetry forbids.", "The remaining notes are on the crystal's structure and ground state.", "r²SCAN can choose the wrong magnetic order in a metal."], "caution": "The crystal's structure or ground state is in some doubt; see the notes after the results.", "structure": {"cell": {"a": 7.396, "c": 4.263}, "sites": [["Gd", "4g", 0.179, 0.679, 0], ["In", "2b", 0, 0, 0.5], ["Ge", "4h", 0.3799, 0.8799, 0.5]], "relaxed_in": "r²SCAN", "starting_structure": "a measured one from the Crystallography Open Database"}, "values": {"sites": {"Gd": {"isomer_shift_mm_per_s": 0.56, "quadrupole_coupling_mm_per_s": 4.42, "Vzz_1e21_V_per_m2": 10.0, "asymmetry": 0.46, "Vzz_axis": "at right angles to c"}}}, "ground_state": {"method": "r²SCAN", "program": "dft", "energy_above_hull_meV_per_atom": 0, "magnetic_order": "antiferromagnetic"}, "notes_on_the_results": {"notes": ["No hyperfine field is given, since in our tests at Eu and Gd its contact part was 3 to 8 times the whole measured field.", "The remaining notes are on the crystal's structure and ground state.", "Learned potentials relaxed some other structures of this formula and put them higher, and DFT didn't calculate them, so one may still be lower."]}, "run_times": {"this_property": ["r²SCAN single point with electric field gradients, 2 runs (20 atoms, spin-polarised): 58 s (192 k-points) and 1.7 min (400 k-points) on 16 vCPUs (AMD EPYC)."]}}